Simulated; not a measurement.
{"formula": "AgInSiS4", "space_group": "I-4", "property": "Pockels effect", "method": {"name": "r²SCAN perturbation theory for χ⁽²⁾, the Raman tensors, the Born charges and the vibrations at Γ, in a clamped cell at 0 K and at low optical frequency", "program": "The DFT code, with our own scripts for combining those by Veithen, Gonze and Ghosez's formula", "known_error": "In our tests on ten bulk crystals with gaps over 1.5 eV in r²SCAN, a main entry was typically 16% from the measured one and 0.6 to 1.3 times it, but three or four times off against films of AlN and GaN, and other entries were rougher."}, "notes": ["r is in Voigt's notation, with x, y and z along a, b and c. Symmetry gives the entries that aren't listed, and all change sign in the inverted crystal.", "Each largest value is over all polarisations of the light and directions of the field. The field's sense, which isn't given, is the one that makes r positive, and its parts' signs follow that.", "A field E changes the refractive index n by −n³rE/2.", "The remaining notes are on the crystal's structure and ground state.", "r²SCAN puts Cu's and Ag's filled d levels too high, so such a compound's gap is typically 0.6 to 1.1 eV too narrow, and can close."], "structure": {"cell": {"a": 5.912, "c": 9.697}, "sites": [["Ag", "2a", 0, 0, 0], ["In", "2b", 0, 0, 0.5], ["Si", "2c", 0, 0.5, 0.25], ["S", "8g", 0.2177, 0.2729, 0.3575]], "relaxed_in": "r²SCAN", "starting_structure": "a calculated one, made by putting other elements into a structure from the Materials Project or the Crystallography Open Database and relaxing it with the learned potential PET-OMat"}, "values": {"largest_r_pm_per_V": 6.07, "largest_n3r_pm_per_V": 76.5, "largest_n3r_over_the_permittivity_along_the_field_pm_per_V": 8.81, "of_the_largest_r": {"light_polarised": "at θ = 52° from z and φ = −24° from x", "field": "at θ = 62° from z and φ = −33° from x", "electrons_part_pm_per_V": 4.08, "ions_part_pm_per_V": 2.0, "clamped_permittivity_along_the_field": 8.68, "vibrations_that_give_most": [{"frequency_cm-1": 53, "part_pm_per_V": 0.93, "kinetic_energy": "48% on Ag, 38% on S and 11% on In"}, {"frequency_cm-1": 115, "part_pm_per_V": 0.9, "kinetic_energy": "40% on S, 36% on In, 14% on Ag and 10% on Si"}, {"frequency_cm-1": 169, "part_pm_per_V": 0.3, "kinetic_energy": "63% on S, 24% on In and 12% on Ag"}]}, "r_pm_per_V": {"r41": 4.58, "r63": 3.48, "r13": -3.18, "r51": -3.01}, "electrons_parts_pm_per_V": {"r41": 2.0, "r63": 1.98, "r13": -3.3, "r51": -3.33}, "ions_parts_pm_per_V": {"r41": 2.58, "r63": 1.49, "r13": 0.12, "r51": 0.32}, "refractive_indices_for_light_polarised": {"across c": 2.331, "along c": 2.319}}, "ground_state": {"method": "r²SCAN", "program": "dft", "energy_above_hull_meV_per_atom": 2, "magnetic_order": "none"}, "notes_on_the_results": {"notes": ["The electrons' response keeps r²SCAN's own gap, which is about 2.2 eV on its k-mesh, though a mesh can miss the band edges. The cell is clamped, as above its acoustic resonances, so the part that a piezoelectric strain adds is left out.", "The product n³r is largest for about the same light and field as r.", "The ratio of n³r to the clamped permittivity along the field is largest for about the same light and field as r."]}, "run_times": {"this_property": ["r²SCAN DFPT Raman tensors and χ⁽²⁾ with their ground state (7 atoms, 4×4×4 k-mesh, 6×6×6 k-mesh for the density and further k-points of its own for the field's response): 33 s on 16 vCPUs (AMD EPYC).", "r²SCAN DFPT Γ-point phonons, permittivity and Born charges with their ground state (7 atoms, 5×5×5 k-mesh, further k-points of its own for the field's response): 62 s on 4 vCPUs (Intel Xeon 6975P-C).", "Together these used 13 vCPU-minutes."]}}